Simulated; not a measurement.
{"step": "C2H5* → C2H4* + H*", "face": "ScSi(010)", "about": "Part of a network of reactions for the thermal atomic layer deposition of ScSi on itself. The slab was cut from the crystal at rev-vdW-DF2's lattice (a = 3.975, b = 9.870, c = 3.658 Å), and is 7.6 Å thick, with its lowest 50% of atoms held and Sc and Si outermost. In rev-vdW-DF2 it had the lowest surface energy of 26 endings of 9 low-index faces that aren't polar, each in its smallest cell, at chemical potentials midway between those of the film's equilibria with its two neighbouring solids. In rev-vdW-DF2's tests of this slab with Cl, CO and an adatom, a finer k-mesh than the energies' moved an energy of adsorption by up to 0.01 eV (0.6%), a wider cell (where the site was the same) by 0.007 eV (0.3%), and more held layers by 0.02 eV (1.1%), where the percentages are of those energies' mean size. Its low work function can bring the program's warning of density in the vacuum, but 7.5 Å more vacuum moved the energies of HN(CH₃)₂, CH₃ and Br by at most 0.001 eV (0.1% of their binding).", "method": "Plane-wave PAW DFT in our DFT code. rev-vdW-DF2 made the structures and vibrations, from starts that learned potentials proposed, and r²SCAN+rVV10, optB88-vdW and RPBE are single points on those structures. optB88-vdW is close kin to rev-vdW-DF2, so their agreement shows little, and RPBE has no dispersion, so it binds large fragments too weakly. A star marks what is adsorbed. Each fragment is alone in its cell on a clean face, where a film that grows is crowded and rough. Energies are electronic, with no zero-point energy unless they say so. The slab is Sc32Si32, with its lowest 32 atoms held, in a cell of 1.16 nm² by 25 Å, with a dipole correction. Its k-mesh is 2×2 shifted for structures and 3×3 for energies, which are extrapolated from a Gaussian smearing of 0.2 eV. Each energy had a search for lower electronic states. rev-vdW-DF2's also tested for a magnet, and the other methods have spin only where it found one. Wavenumbers are with the slab held still, so by the reduced mass the stretch of a bond to one of its atoms is too low, by up to about half where that atom is much the lighter. Reactants and products are each at their lowest found, and apart, from runs that aren't among those timed here. Atoms count as bonded within 1.22 times the sum of their covalent radii plus 0.1 Å, and hollows of different stacking aren't told apart.", "search": "The learned potential PET-MAD began 18 scans and 40 guesses with the bonds half made, and refined the lowest, which it also tried at 24 other places. Another learned potential climbed from 32 copies of the lowest tops. DFT tried 2 of the lowest paths, and a lower one may exist. Moves between sites and conformers are taken to be faster than the step. One calculator jumped between all these structures, which is the likely cause of any warning on its trajectory's energy.", "known_errors": ["Against 15 barriers of small molecules on Ru, Rh, Ir and NiAl, derived from measurements (three are those of functionals that match molecular beams, one of them RPBE), the mean absolute error was 0.41 eV (46% of the mean size) in rev-vdW-DF2, 0.50 (55%) in r²SCAN+rVV10, 0.35 (39%) in optB88-vdW and 0.16 (18%) in RPBE. On average rev-vdW-DF2 put the 7 from the gas 0.56 eV (77%) too low, the 5 splittings on the surface 0.29 eV (31%) too low and the 3 recombinations 0.28 eV (22%) too high. In rev-vdW-DF2, 29 differences between them of over 0.2 eV (0.87 on average) were 58% off, and 86% had the right sign. So rev-vdW-DF2 missed our pass mark (0.2 eV and 25%, with differences under 50% off and 85% right in sign). RPBE met it. Trends between faces are barely tested. No measured case had a halogen, a precursor or a large ligand, or was on Mo or a silicide.", "A random 162 steps were searched again on PET-MAD alone, about three times as hard and from another seed. In rev-vdW-DF2 its top was over 0.1 eV lower (about 14% of a typical barrier) in 24, and that much higher in 11. Only 10 of the lower ones were converged saddles that lead to the products, and those were at most 0.5 eV lower.", "As a test of the program alone, VASP made r²SCAN+rVV10 single points on the same structures for 1099 steps of smaller fragments without spin. Its barriers differed from our DFT code's by a mean 0.004 eV (0.6% of their mean size), and by at most 0.03."], "outcome": "The top is a saddle that was converged on DFT's forces, with a negative curvature along its mode. DFT relaxations from its two sides gave the structures before and after it. Those could stop at 0.05 eV/Å, so either may be a shelf and no true minimum.", "top_above_the_reactants_eV": {"rev-vdW-DF2": 0.87, "r²SCAN+rVV10": 0.96, "optB88-vdW": 0.85, "RPBE": 0.8, "range": "0.16 eV, 18% of their mean size (0.11 eV without RPBE)"}, "reaction_energy_eV": {"rev-vdW-DF2": 0.42, "r²SCAN+rVV10": 0.45, "optB88-vdW": 0.36, "RPBE": 0.42, "range": "0.09 eV, 22% of their mean size (0.09 eV without RPBE)", "signs": "agree"}, "rates": {"about": "By transition-state theory, at kT/h over the highest in free energy of the top and the two sides, with no tunnelling, diffusion or count of equivalent paths. Where two fragments meet, a constant is per site, and is to be multiplied by both coverages. The adsorbate's atoms vibrate harmonically on a rigid slab, with imaginary modes and those under 50 cm⁻¹ raised to that, which understates the entropy of what is loosely bound.", "°C": [200, 300, 400], "forward": {"rev-vdW-DF2_zero_point_change_to_the_top_eV": -0.13, "rev-vdW-DF2_prefactor_over_the_top_at_300_°C_per_s": "1.6e+13", "log10_rate_constant_per_s": {"rev-vdW-DF2": [5.3, 6.7, 7.7], "r²SCAN+rVV10": [4.2, 5.9, 7.0], "optB88-vdW": [5.4, 6.9, 7.9], "RPBE": [6.0, 7.3, 8.2], "range": [1.8, 1.4, 1.2], "range_without_RPBE": [1.2, 1.0, 0.9]}}, "backward": {"rev-vdW-DF2_zero_point_change_to_the_top_eV": 0.06, "rev-vdW-DF2_prefactor_over_the_top_at_300_°C_per_s": "1.8e+13", "log10_rate_constant_per_s": {"rev-vdW-DF2": [7.8, 8.8, 9.5], "r²SCAN+rVV10": [7.1, 8.2, 9.0], "optB88-vdW": [7.3, 8.4, 9.1], "RPBE": [8.5, 9.4, 10.0], "range": [1.4, 1.2, 1.0], "range_without_RPBE": [0.7, 0.6, 0.5]}}}, "in_rev-vdW-DF2": {"apart": {"C2H5*": "C to 2 Sc; C to 1 Sc", "C2H4*": "C to 1 Sc; C to 2 Sc", "H*": "H to 2 Sc"}, "along_the_path": {"before": {"eV_against_the_top_on_the_structures_mesh": -0.73, "parting_C4–H7_Å": 1.14, "bonded": "C to 2 Sc; C to 1 Sc; H to 1 Sc"}, "top": {"eV_against_the_top_on_the_structures_mesh": 0.0, "parting_C4–H7_Å": 1.75, "bonded": "C to 1 Sc (×2); H to 2 Sc"}, "after": {"eV_against_the_top_on_the_structures_mesh": -0.08, "parting_C4–H7_Å": 2.46, "bonded": "C to 1 Sc (×2); H to 2 Sc"}}, "at_the_top": {"bonds_to_the_slab_Å": {"C1–Sc(s)": [2.46], "C4–Sc(s)": [2.67], "H7–Sc(s)": [1.99, 2.13]}, "own_bonds_Å": {"C1–H2": 1.09, "C1–H3": 1.09, "C1–C4": 1.38, "C4–H5": 1.09, "C4–H6": 1.09}, "bader_charge_e": -0.67, "bader_charges_e": {"C1": -0.25, "H2": 0.01, "H3": 0.01, "C4": -0.07, "H5": 0.03, "H6": 0.03, "H7": -0.42}, "work_function_eV": {"clean": 2.93, "with_it": 3.02}, "d_band_centre_of_the_bonded_atoms_when_clean_eV": 1.38, "largest_move_of_a_slab_atom_Å": 0.27, "wavenumbers_cm-1": "377i 75 103 124 333 346 410 662 718 796 986 1091 1176 1208 1258 1408 1496 3030 3037 3106 3131", "structure_Å": "C1 0.00 0.00 2.59; H2 -1.07 0.21 2.61; H3 0.30 -1.05 2.61; C4 0.93 1.01 2.79; H5 0.59 2.01 3.07; H6 1.95 0.76 3.08; H7 1.57 1.71 1.32; Sc(s) 0.45 0.49 0.22; Sc(s) 2.73 2.97 0.06"}}, "run_times": ["a search for a fragment's poses with the learned potential PET-MAD (71 atoms): 130 s on 16 vCPUs (Intel Xeon).", "a search for a step's saddles with the learned potential PET-MAD (71 atoms): 967 s on 16 vCPUs (Intel Xeon).", "rev-vdW-DF2 search for a saddle and its ends in our DFT code, with the learned potential PET-MAD choosing the steps (71 atoms): 552 s on 16 vCPUs (AMD EPYC).", "rev-vdW-DF2 relaxation of a slab in our DFT code (64 atoms): 66 s on 16 vCPUs (Intel Xeon).", "rev-vdW-DF2 single point on a slab in our DFT code, with a search for lower electronic states, 3 runs (64 to 71 atoms): 26 to 242 s each on 16 vCPUs (AMD EPYC, Intel Xeon).", "r²SCAN+rVV10 single point on a slab in our DFT code, with a search for lower electronic states, 2 runs (64 to 71 atoms): 99 to 109 s each on 16 vCPUs (AMD EPYC).", "optB88-vdW single point on a slab in our DFT code, with a search for lower electronic states, 2 runs (64 to 71 atoms): 34 to 95 s each on 16 vCPUs (AMD EPYC, Intel Xeon).", "RPBE single point on a slab in our DFT code, with a search for lower electronic states, 2 runs (64 to 71 atoms): 27 to 48 s each on 16 vCPUs (AMD EPYC, Intel Xeon).", "searches for saddles and their ends with a learned potential, and not DFT (71 atoms): 20 s on one shared H100.", "rev-vdW-DF2 force constants of an adsorbate by finite differences in our DFT code, 2 runs (71 atoms): 183 to 490 s each on 16 vCPUs (AMD EPYC, Intel Xeon)."]}